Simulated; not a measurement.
{"formula": "Sc12MgFe6", "space_group": "Im-3", "property": "orbital make-up of the electronic states", "method": {"name": "r²SCAN, with Löwdin's projections of the states", "program": "our DFT code", "known_error": "In our tests on 61 crystals, our DFT code and VASP agreed within 0.05 eV on a centre and 1 point on a share nine times in ten, but another choice of orbitals often changes a share by 10 to 60% of itself, and typically moves a centre by 0.1 eV, or by 0.3 for an early metal's d and 0.7 for a metal's p."}, "notes": ["Our DFT code projects the states on free atoms' orbitals, made orthogonal by Löwdin's method, and our own script averages over energy, so counts and shares are approximate.", "A shell's centre is the mean energy of the middle 80% of its filled states, over all its element's atoms, and its marks are the means around their 10% and 90% points. Its count includes its share of the bonds, so a formally empty shell has one too.", "Energies are from the Fermi level, and states are counted down to −12 eV, or −17 for Sc 3d. A shell may have gaps between its marks, so its centre is a mean and needn't be a level. Weight in a distant band can pull a mark far out, and the centre too.", "Densities of states are of both spins, and are converged to about 5%, except beside narrow peaks and in dips. Those at the Fermi level are averaged over about 0.1 eV, so beside a steep edge they take in its tail.", "The rest of the states lies in shells that aren't named, such as most elements' outer s, or in no orbital, as between the atoms. Most metals' empty p shells aren't projected on, so their neighbours' counts and shares take in part of that weight.", "The d shell of Sc is wide enough to take in part of the neighbours' states, so its weight in the filled states and at the Fermi level can be too high.", "The remaining notes are on the crystal's structure and ground state.", "r²SCAN puts the magnetic metals Cr, Fe and Co too low in energy beside many of their compounds, so one that has been made can seem unstable, most of all where that element is among its competing phases.", "r²SCAN can give a metal moments that are too large, or that the real one lacks, and can choose the wrong order."], "values": {"filled_shells": {"Sc 3d": {"electrons_per_atom": 1.9, "centre_eV": -1.33, "lower_mark_eV": -3.0, "upper_mark_eV": -0.2}, "Fe 3d": {"electrons_per_atom": 6.9, "centre_eV": -2.28, "lower_mark_eV": -3.6, "upper_mark_eV": -0.9}}, "states_at_the_fermi_level_per_eV_per_atom": 0.99, "mean_states_per_eV_per_atom_in_ranges_from_the_fermi_level": {"−1.5 to 0 eV": 1.02, "−0.3 to 0 eV": 0.9, "0 to 0.3 eV": 1.17, "0 to 1.5 eV": 1.24}, "shares_at_the_fermi_level_percent": {"Sc 3d": 62, "Fe 3d": 19, "the rest": 19}, "states_at_the_fermi_level_per_eV_per_atom_of_its_element": {"Sc 3d": 0.97, "Fe 3d": 0.6}}, "structure": {"cell": {"a": 9.149}, "sites": [["Sc", "24g", 0, 0.1944, 0.2948], ["Mg", "2a", 0, 0, 0], ["Fe", "12e", 0.1173, 0, 0.5]], "relaxed_in": "r²SCAN", "starting_structure": "a calculated one from the Alexandria database"}, "ground_state": {"method": "r²SCAN", "program": "our DFT code", "energy_above_hull_meV_per_atom": 127, "magnetic_order": "ferromagnetic"}, "notes_on_the_results": {"notes": ["Within 1.5 eV of the Fermi level the density of states, per eV and atom and averaged over about 0.1 eV, is highest (2.06) at +1.15 eV. Within 1.5 eV of the Fermi level it is lowest (0.61) at −0.55 eV."]}, "run_times": {"this_property": ["Our DFT code, r²SCAN single point with density of states (19 atoms, 6×6×6 k-mesh, 10×10×10 k-mesh for the density of states, spin-polarised): 1.7 min on 16 vCPUs (Intel Xeon)."]}}